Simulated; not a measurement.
{"formula": "CaS", "space_group": "Fm-3m", "property": "relaxed structure and ground state", "method": {"name": "r²SCAN", "program": "ABINIT 10.8.3", "in_general": "The crystal is relaxed with density functional theory in ABINIT, a plane-wave PAW code, using r²SCAN, a meta-GGA functional, with spin. DFT starts from a learned potential's guess (PET-MAD or PET-OMat) where that lies near the starting structure, and from the starting structure too where the guess goes far. A few collinear magnetic orders are tried wherever a moment survives, and the relaxation keeps the starting symmetry unless such an order lowers it. All this is at 0 K, for perfectly ordered crystals, without zero-point energy, spin–orbit coupling, a Hubbard U or long-range dispersion forces. ABINIT's PAW files are the JTH set, which was made with PBE."}, "structure": {"cell": {"a": 5.696}, "sites": [["Ca", "4a", 0, 0, 0], ["S", "4b", 0.5, 0.5, 0.5]], "relaxed_in": "r²SCAN", "starting_structure": "a measured one from the Crystallography Open Database", "before_relaxation": {"space_group": "Fm-3m", "cell": {"a": 5.69}, "sites": [["Ca", "4a", 0, 0, 0], ["S", "4b", 0.5, 0.5, 0.5]]}}, "values": {"volume_Å3_per_atom": 23.1, "density_g_per_cm3": 2.59, "formation_energy_eV_per_atom": -2.47, "band_gap_eV": 2.81, "least_direct_gap_eV": 3.64, "magnetic_order": "none"}, "measured": ["Measured at an unlisted temperature: a = 5.690 Å (Wyckoff, Crystal Structures, volume 1, 1963; COD 9008606). The relaxed volume is 0.3% larger."], "notes_on_the_results": {"notes": ["Relaxed CaS: space group Fm-3m, 2 atoms in the primitive cell, 23.10 Å³ per atom, 2.59 g/cm³", "Neighbours: Ca has 6 S at 2.85 Å [CaS₆ octahedron]. S has 6 Ca at 2.85 Å.", "Formation energy: −2.470 eV per atom, from fcc Ca (space group Fm-3m) and orthorhombic S₈ (space group Fddd).", "Magnetism: no moments survive from a start with parallel spins.", "Band gap (r²SCAN): 2.81 eV, indirect, from Γ to X. The least direct gap is 3.64 eV, at X."]}, "run_times": {"this_calculation": ["ABINIT, r²SCAN single point, 2 runs (2 atoms): 24 s (432 k-points) and 29 s (5×5×5 k-mesh, spin-polarised, light settings) on 16 vCPUs (AMD EPYC).", "The learned potential PET-OMat, finite-difference Hessian to precondition DFT's relaxation (2 atoms): 13 s on 4 vCPUs (AMD EPYC).", "ABINIT, r²SCAN relaxation (2 atoms, 5×5×5 k-mesh, 3 steps): 55 s on 16 vCPUs (AMD EPYC).", "ABINIT, r²SCAN single point with band energies (2 atoms, 6×6×6 k-mesh, bands at 56 k-points): 33 s on 16 vCPUs (AMD EPYC).", "Together these used 38 vCPU-minutes."]}}